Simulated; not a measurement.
{"formula": "KTl2MoF6", "space_group": "Fm-3m", "property": "electronic permittivity and Born charges", "method": {"name": "HSE06 perturbation theory, with the ions held, on the structure from r²SCAN+U (U = 2.7 eV on Mo), in its magnetic order", "program": "dft", "known_error": "In our tests of HSE06 on 15 magnetic insulators, beside four in which it gave no value or didn't finish, the electronic permittivity was typically 6% from the measured one, and no crystal's mean error was much over 10%, except in two compounds of Eu, whose values were 20 and 51% too high, but no tested crystal had a moment on a 4d or 5d metal."}, "notes": ["The indices and the reflectance, at normal incidence, hold well below the gap and above the vibrations, and the polarisability is by Clausius and Mossotti's relation.", "Tensors have x along a and y in the plane of a and b, and a Born tensor is that of the atom at its site's listed position, with a row for each direction of the field.", "The values leave out spin–orbit coupling.", "The remaining notes are on the crystal's structure and ground state.", "The gap in r²SCAN+U may be too narrow, but a U on Mo or W can also open a gap in a crystal that is really a metal.", "r²SCAN+U can choose the wrong magnetic order, or give one to a crystal that really has none."], "caution": "Some of these results are doubtful; see the notes after them.", "values": {"electronic_permittivity": 2.65, "refractive_index": 1.63, "principal_refractive_indices": [1.627, 1.627, 1.627], "birefringence": 0.0, "reflectance_below_the_gap": 0.057, "electronic_polarisability_Å3_per_formula_unit": 15.7, "electronic_permittivity_tensor": [[2.65, 0, 0], [0, 2.65, 0], [0, 0, 2.65]], "born_charges_e": [{"site": "K", "mean": 1.34}, {"site": "Tl", "mean": 1.61}, {"site": "Mo", "mean": 3.06}, {"site": "F", "mean": -1.27, "tensor": [[-1.76, 0, 0], [0, -1.03, 0], [0, 0, -1.03]]}]}, "structure": {"cell": {"a": 9.056}, "sites": [["K", "4a", 0, 0, 0], ["Tl", "8c", 0.25, 0.25, 0.25], ["Mo", "4b", 0.5, 0.5, 0.5], ["F", "24e", 0.2731, 0, 0]], "relaxed_in": "r²SCAN+U (U = 2.7 eV on Mo)", "starting_structure": "a measured one from the Crystallography Open Database"}, "ground_state": {"method": "r²SCAN+U", "program": "dft", "energy_above_hull_meV_per_atom": 14, "magnetic_order": "ferromagnetic", "kind_of_order_is_decided_in_this_method": false}, "notes_on_the_results": {"notes": ["The structure's stability wasn't tested in HSE06. In r²SCAN+U a vibration at Γ is imaginary, at 94i cm⁻¹.", "The remaining notes are on the crystal's structure and ground state.", "The magnetic order is undecided, since the lowest states are too close to rank with confidence."]}, "run_times": {"this_property": ["HSE06 single point (10 atoms, 3×3×3 k-mesh, spin-polarised): 11 s on 16 vCPUs (AMD EPYC).", "HSE06 DFPT permittivity and Born charges with their ground state (10 atoms, 3×3×3 k-mesh, further k-points of its own for the field's response, spin-polarised): 2.1 min on 16 vCPUs (AMD EPYC).", "Together these used 37 vCPU-minutes."]}}